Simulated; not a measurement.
{"step": "Ti(N(CH3)2)2Cl2* → Ti(N(CH3)2)2Cl* + Cl*", "covered_by": "H*, 24 in the cell, or 17.1 a nm²", "face": "Al₃Ti(110)", "about": "Part of a network of reactions for the thermal atomic layer deposition of Al3Ti on itself. The slab was cut from the crystal at rev-vdW-DF2's lattice (a = 3.833, c = 8.610 Å), and is 8.1 Å thick, with its lowest 57% of atoms held and Al outermost. In rev-vdW-DF2 it had the lowest surface energy of 23 endings of 9 low-index faces that aren't polar, each in its smallest cell, at chemical potentials midway between those of the film's equilibria with its two neighbouring solids. In rev-vdW-DF2's tests of this slab with Cl, CO and an adatom, a finer k-mesh than the energies' moved an energy of adsorption by up to 0.03 eV (1.9%), a wider cell (where the site was the same) by 0.007 eV (0.5%), and more held layers by 0.07 eV (4.5%), where the percentages are of those energies' mean size.", "method": "Plane-wave PAW DFT in our DFT code. rev-vdW-DF2 made the structures and vibrations, from starts that learned potentials proposed, and r²SCAN+rVV10, optB88-vdW and RPBE are single points on those structures. optB88-vdW is close kin to rev-vdW-DF2, so their agreement shows little. RPBE has no dispersion, so it binds large fragments too weakly, to the slab and to each other. A star marks what is adsorbed. Energies are electronic, with no zero-point energy unless they say so. PET-MAD ran with D3 dispersion. The slab is Al66Ti18, with its lowest 48 atoms held, in a cell of 1.40 nm² by 27.5 Å, with a dipole correction. Its k-mesh is 2×2 shifted for structures and 3×3 shifted for energies, which are extrapolated from a Gaussian smearing of 0.2 eV. Each energy had a search for lower electronic states. rev-vdW-DF2's also tested for a magnet, and the other methods have spin only where it found one. In a bond or a structure the slab's atoms are marked (s) and the layer's (l), and z is from the slab's highest atom under the layer alone. Atoms count as bonded within 1.22 times the sum of their covalent radii plus 0.1 Å, and hollows of different stacking aren't told apart. Wavenumbers are with the slab held still, so by the reduced mass the stretch of a bond to one of its atoms is too low, by up to about half where that atom is much the lighter. The layer is held still too, so the stretch of a heavy atom's bond to one of its light atoms can be several times too low. The layer's copies are spectators, and whatever the equation names is added to them. Every structure has that same count, which stay whole on the slab but are arranged anew, and its energy is taken against the layer alone, as its own search arranged it, which needn't be the lowest way. What is added can squeeze the spectators into the rest of a small cell, which can cost more than on a wide face at this coverage. Only a metal atom that is added, bare or in a complex, may bond to spectators, and not if one of its ligands is their like. Any other bond to one counts as another species, and so as another step. Whether such a layer would form, or last at a process's temperature, isn't tested here. Each reactant and product is at its lowest found, in a cell of its own with the whole layer. But Ti(N(CH3)2)2Cl2* was sought by landing the free molecule, so a lower form may lie behind a barrier. A path may pass through such a form, and the values still count from the given one.", "the_layer_alone_in_rev-vdW-DF2": {"copies_by_their_bonds": {"H to 2 Al": 11, "H to 1 Al and 1 Ti": 8, "H to 2 Al and 1 Ti": 5}}, "search": "The learned potential PET-MAD began 18 scans and 40 guesses with the bonds half made, tried tops in 64 further arrangements of the spectators, and refined the lowest. Another search began from a low pose of Ti(N(CH3)2)2Cl2* that DFT had relaxed, and DFT also tried pulling that apart. DFT tried only the lowest few paths, and a lower one may exist. Moves between sites, of the spectators too, are taken to be faster than the step.", "known_errors": ["Against 15 barriers of small molecules on Ru, Rh, Ir and NiAl, derived from measurements (three are those of functionals that match molecular beams, one of them RPBE), the mean absolute error was 0.41 eV (46% of the mean size) in rev-vdW-DF2, 0.50 (55%) in r²SCAN+rVV10, 0.35 (39%) in optB88-vdW and 0.16 (18%) in RPBE. On average rev-vdW-DF2 put the 7 from the gas 0.56 eV (77%) too low, the 5 splittings on the surface 0.29 eV (31%) too low and the 3 recombinations 0.28 eV (22%) too high. In rev-vdW-DF2, 29 differences between them of over 0.2 eV (0.87 on average) were 58% off, and 86% had the right sign. So rev-vdW-DF2 missed our pass mark (0.2 eV and 25%, with differences under 50% off and 85% right in sign). RPBE met it. Trends between faces are barely tested. No measured case had a halogen, a precursor or a large ligand, or was on Mo or a silicide.", "In all 26 whole reactions that were checked against tabulated enthalpies (of metal halides, carbonyls and RuO₄), all four methods put the way from the gaseous precursor to the film too far uphill, by a mean 1.6 to 1.9 eV a molecule (47% to 57% of the mean size). Their spread doesn't show this error, and how it's shared among the steps is unknown.", "That check is of clean faces. Among spectators only two values were checked, water's binding among O on Ru and CO's barrier to burning among O on Rh (with 0.44 of a layer, against the measured 0.5), and the mean absolute error was 0.18 eV (20% of the mean size) in rev-vdW-DF2, 0.33 (37%) in r²SCAN+rVV10, 0.18 (21%) in optB88-vdW and 0.27 (30%) in RPBE. These are too few for a pass.", "A lower arrangement may exist. A fragment that is no step's reactant has seldom had such a start.", "Of 161 random states and tops on covered faces, a search twice as long from another seed found one lower by over 0.1 eV for 29 (18%), by 1.12 eV at most, and only a higher one for 25. It found one for 1 of the 2 that had none.", "In 14 random cases with no spin in the narrower cells, VASP's r²SCAN+rVV10 gave the saddles' heights over their two ends within 0.008 eV of this program's on average (1.0% of their mean size), and 0.04 eV at worst."], "outcome": "The top is a saddle that was converged on DFT's forces, with a negative curvature along its mode. DFT relaxations from its two sides gave the structures before and after it. Those could stop at 0.05 eV/Å, so either may be a shelf and no true minimum.", "top_above_the_reactants_eV": {"covered": {"rev-vdW-DF2": 0.56, "r²SCAN+rVV10": 0.75, "optB88-vdW": 0.55, "RPBE": -0.09, "range": "0.84 eV, 172% of their mean size (0.20 eV without RPBE)"}, "clean": {"rev-vdW-DF2": 0.53, "r²SCAN+rVV10": 0.5, "optB88-vdW": 0.52, "RPBE": 0.4}}, "top_above_the_free_molecule_eV": {"covered": {"rev-vdW-DF2": -0.77, "r²SCAN+rVV10": -0.79, "optB88-vdW": -0.97, "RPBE": 0.42, "range": "1.39 eV, 188% of their mean size (0.20 eV without RPBE)", "signs": "differ, but only by RPBE's"}, "clean": {"rev-vdW-DF2": -1.65, "r²SCAN+rVV10": -1.81, "optB88-vdW": -1.71, "RPBE": 0.23}}, "rise_of_the_top_from_the_clean_face_eV": {"rev-vdW-DF2": 0.88, "r²SCAN+rVV10": 1.02, "optB88-vdW": 0.74, "RPBE": 0.19, "range": "0.83 eV, 117% of their mean size (0.28 eV without RPBE)", "signs": "agree"}, "rates": {"about": "By transition-state theory, at kT/h over the highest in free energy of the top and the two sides, with no tunnelling, diffusion or count of equivalent paths. Where two fragments meet, a constant is per site, and is to be multiplied by both coverages. The adsorbate's atoms vibrate harmonically on a rigid slab, with imaginary modes and those under 50 cm⁻¹ raised to that, which understates the entropy of what is loosely bound. They leave out the layer's own vibrations and the entropy of its arrangements. The products apart have no energy here, so no rise to them is counted.", "°C": [200, 300, 400], "forward": {"rev-vdW-DF2_zero_point_change_to_the_top_eV": -0.04, "rev-vdW-DF2_prefactor_over_the_top_at_300_°C_per_s": "7.8e+13", "log10_rate_constant_per_s": {"rev-vdW-DF2": [8.2, 9.3, 10.0], "r²SCAN+rVV10": [6.3, 7.6, 8.6], "optB88-vdW": [8.3, 9.3, 10.1], "RPBE": [13.0, 13.1, 13.1], "range": [6.7, 5.5, 4.5], "range_without_RPBE": [2.0, 1.7, 1.5]}}, "from_the_gas": {"about": "Of an ideal gas that is trapped at every collision, and then either leaves or takes this step, on 15 sites a nm². It assumes a free way to where the path begins, which may be a ready hole in the layer, so the real chance may be orders of magnitude lower.", "collisions_per_site_and_s_at_10_Pa": [5600.0, 5100.0, 4700.0], "log10_chance_per_collision_if_the_way_in_is_free": {"rev-vdW-DF2": [0.0, -0.2, -0.6], "r²SCAN+rVV10": [0.0, -0.1, -0.5], "optB88-vdW": [0.0, 0.0, 0.0], "RPBE": [-13.2, -12.0, -11.1], "range": [13.2, 12.0, 11.1], "range_without_RPBE": [0.0, 0.2, 0.6]}}}, "in_rev-vdW-DF2": {"apart": {"Ti(N(CH3)2)2Cl2*": "Ti to 2 Al; N to 1 Al; Cl to 1 Al"}, "along_the_path": {"before": {"eV_against_the_top_on_the_structures_mesh": -0.15, "parting_Ti1–Cl21_Å": 2.66, "bonded": "Cl to 1 Al; Ti to a spectator's H"}, "top": {"eV_against_the_top_on_the_structures_mesh": 0.0, "parting_Ti1–Cl21_Å": 3.6, "bonded": "Cl to 1 Al; Ti to a spectator's H"}, "after": {"eV_against_the_top_on_the_structures_mesh": -0.13, "parting_Ti1–Cl21_Å": 4.3, "bonded": "Cl to 2 Al; Ti to a spectator's H"}}, "at_the_top": {"bonds_to_the_slab_Å": {"Cl21–Al(s)": [2.3]}, "own_bonds_Å": {"Ti1–N6": 1.87, "C2–N6": 1.45, "N6–C7": 1.46, "Ti1–N15": 1.86, "C11–N15": 1.46, "N15–C16": 1.45, "Ti1–Cl20": 2.23}, "bader_charge_e": -0.24, "bader_charges_e": {"Ti1": 1.87, "C2": 0.34, "N6": -1.09, "C7": 0.31, "C11": 0.32, "N15": -1.1, "C16": 0.35, "Cl20": -0.6, "Cl21": -0.82}, "work_function_eV": {"the_layer_alone": 4.11, "with_it": 3.57}, "wavenumbers_cm-1": "26i 28 34 40 62 70 77 90 94 102 115 120 132 177 180 201 212 239 244 273 291 317 327 357 432 580 604 930 937 1036 1042 1049 1051 1099 1101 1139 1144 1242 1247 1384 1388 1405 1408 1410 1413 1429 1432 1433 1435 1453 1455 2874 2882 2887 2893 2928 2929 2936 2940 2955 2982 3024 3029", "to_the_nearest_spectators_Å": ["Ti1–H(l) 1.80", "H9–H(l) 2.49", "H3–H(l) 2.56"], "structure_Å": "Ti1 0.00 0.00 3.34; C2 2.89 0.51 4.13; H3 3.68 0.66 3.37; H4 3.37 0.04 5.01; H5 2.51 1.50 4.44; N6 1.82 -0.32 3.62; C7 2.28 -1.65 3.23; H8 1.46 -2.24 2.78; H9 3.09 -1.58 2.49; H10 2.65 -2.21 4.11; C11 0.23 2.79 3.49; H12 0.99 2.46 2.76; H13 0.74 3.39 4.26; H14 -0.48 3.44 2.95; N15 -0.47 1.65 4.07; C16 -1.53 2.00 4.99; H17 -2.03 1.09 5.36; H18 -2.29 2.63 4.48; H19 -1.13 2.57 5.85; Cl20 -1.26 -1.74 3.97; Cl21 -3.10 1.11 1.89; Al(s) -2.25 0.54 -0.16; H(l) -0.02 0.18 1.55; H(l) 2.45 -2.25 0.18; H(l) 4.55 0.10 1.02"}}, "notes": ["The two faces' tops are bound in unlike ways, so their difference includes a change of path.", "Where a top lies below the reactants or the products, the barrier is only the rise to the higher of those.", "In RPBE the reactant lies above the free molecule at this structure, so barriers and rates from that state mean little there."], "doubts": ["The barrier to getting through the layer from the gas has no estimate here, and may be what limits this step.", "Some of these results are doubtful; see the notes after them."], "notes_on_the_results": {"doubts": ["The clean face's top has a moment in r²SCAN+rVV10 that differs from rev-vdW-DF2's by over 2 μB, so that energy may include the slab's own magnetism."]}, "run_times": ["a search for a fragment's layers with the learned potential PET-MAD (117 atoms): 3,284 s on 16 vCPUs (AMD EPYC).", "anneals by molecular dynamics, and relaxations with a learned potential, and not DFT (108 atoms): 107 s on one shared H100.", "relaxations with a learned potential, and not DFT (108 atoms): 2 s on one shared H100.", "rev-vdW-DF2 relaxation of a slab in our DFT code, 5 runs (108 atoms): 65 to 194 s each on 16 vCPUs (AMD EPYC, Intel Xeon).", "rev-vdW-DF2 single point on a slab in our DFT code, with a search for lower electronic states, 4 runs (108 to 129 atoms): 59 to 309 s each on 16 vCPUs (AMD EPYC, Intel Xeon).", "a search for a fragment's poses with the learned potential PET-MAD (105 atoms): 1,803 s on 16 vCPUs (Intel Xeon).", "a search for a step's saddles with the learned potential PET-MAD, 3 runs (105 to 129 atoms): 518 to 2,250 s each on 16 vCPUs (Intel Xeon).", "a search for a fragment's poses among spectators with the learned potential PET-MAD (129 atoms): 1,582 s on 16 vCPUs (Intel Xeon).", "rev-vdW-DF2 search for a saddle and its ends in our DFT code, with the learned potential PET-MAD choosing the steps, 3 runs (129 atoms): 967 to 4,529 s each on 16 vCPUs (AMD EPYC, Intel Xeon).", "r²SCAN+rVV10 single point on a slab in our DFT code, with a search for lower electronic states, 2 runs (108 to 129 atoms): 124 to 218 s each on 16 vCPUs (AMD EPYC, Intel Xeon).", "optB88-vdW single point on a slab in our DFT code, with a search for lower electronic states, 2 runs (108 to 129 atoms): 44 to 125 s each on 16 vCPUs (AMD EPYC, Intel Xeon).", "RPBE single point on a slab in our DFT code, with a search for lower electronic states, 2 runs (108 to 129 atoms): 29 to 39 s each on 16 vCPUs (AMD EPYC).", "rev-vdW-DF2 force constants of an adsorbate by finite differences in our DFT code, 4 runs (129 atoms): 521 to 713 s each on 16 vCPUs (Intel Xeon)."]}